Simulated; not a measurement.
{"formula": "Th(AsO4)F", "space_group": "C2/m", "property": "electric field gradients and quadrupole couplings", "method": {"name": "r²SCAN", "program": "dft", "known_error": "In our tests on 74 crystals, 83 quadrupole couplings of various elements lay typically 10% from the measured ones, and within 25% four times in five, though small ones can be far off."}, "notes": ["The gradients are for atoms at rest. Vzz is the tensor's principal value of largest size. A coupling is the size of eQVzz/h, for the isotope's tabulated quadrupole moment Q (Stone, IAEA, INDC(NDS)-0833, 2021). A site's number counts its element's sites in the structure's order.", "Spin–orbit coupling is left out, which can move the gradients at and beside Th. In our tests it moved some heavy elements' by next to nothing, and Bi's in Bi₂Se₃ by over half.", "We haven't compared a gradient at Th with measurement, so the known error doesn't cover it.", "The remaining notes are on the crystal's structure and ground state.", "The gap in r²SCAN is typically 20 to 30% too narrow, by our tests."], "values": {"sites": {"Th": {"Vzz_1e21_V_per_m2": -14.1, "asymmetry": 0.15, "isotope": "229Th", "quadrupole_coupling_size_MHz": 1062, "highest_NQR_line_MHz": 317}, "As": {"Vzz_1e21_V_per_m2": 6.01, "asymmetry": 0.67, "Vzz_axis": "along b", "isotope": "75As", "quadrupole_coupling_size_MHz": 45.2, "highest_NQR_line_MHz": 24.2}, "O1": {"Vzz_1e21_V_per_m2": 13.5, "asymmetry": 0.18, "isotope": "17O", "quadrupole_coupling_size_MHz": 8.35, "highest_NQR_line_MHz": 2.49}, "O2": {"Vzz_1e21_V_per_m2": 13.3, "asymmetry": 0.14, "isotope": "17O", "quadrupole_coupling_size_MHz": 8.22, "highest_NQR_line_MHz": 2.46}, "O3": {"Vzz_1e21_V_per_m2": 11.8, "asymmetry": 0.26, "isotope": "17O", "quadrupole_coupling_size_MHz": 7.33, "highest_NQR_line_MHz": 2.17}, "F": {"Vzz_1e21_V_per_m2": 3.13, "asymmetry": 0.51}}}, "structure": {"cell": {"a": 9.457, "b": 7.284, "c": 6.845, "beta": 106.53}, "sites": [["Th", "4i", 0.2185, 0, 0.1325], ["As", "4i", 0.3495, 0, 0.7198], ["O", "4i", 0.2488, 0, 0.4779], ["O", "4i", 0.47, 0, 0.2523], ["O", "8j", 0.1968, 0.3225, 0.1474], ["F", "4i", 0.0218, 0, 0.8296]], "relaxed_in": "r²SCAN", "starting_structure": "a calculated one from the Alexandria database"}, "ground_state": {"method": "r²SCAN", "program": "dft", "energy_above_hull_meV_per_atom": 0, "magnetic_order": "none"}, "notes_on_the_results": {"notes": ["By Löwdin's projections, As's p orbital along the axis of Vzz holds 0.65 electrons, and the two across it 0.65 each on average. These counts move charge from anions to cations, so they compare only between sites with like neighbours, and to about 0.03 electron. In our tests an imbalance of under 0.2 electron followed the gradient poorly."]}, "run_times": {"this_property": ["r²SCAN single point with electric field gradients (14 atoms, 192 k-points): 6 s on 16 vCPUs (AMD EPYC).", "r²SCAN single point (14 atoms, 192 k-points): 11 s on 16 vCPUs (AMD EPYC).", "Together these used 4.5 vCPU-minutes."]}}